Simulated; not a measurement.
{"formula": "InOF", "space_group": "Pmmn", "property": "refractive index and optical absorption", "method": {"name": "r²SCAN+rVV10 by independent particles, moved to HSE06's gap, without excitons, local fields, phonons or spin–orbit coupling", "program": "dft", "known_error": "In our tests on 54 crystals with direct gaps over 1.2 eV, it missed the refractive index measured below the gap by 3% on average, while Abbe numbers were about a quarter too high, and absorption near the edge was often only half the measured."}, "notes": ["Local fields would lower the index and the absorption most for light polarised perpendicular to its layers. In our tests on four layered semiconductors, that index less the one within the layers was 0.2 to 0.6 too high, so a large birefringence may be half the real one, and a small one many times too small or of the wrong sign.", "The onsets share the error of HSE06's gap. In our tests on 31 oxides and halides of Zn, Cd, Ga, In, Ge, Sn or Sb, HSE06's gap was nearly always narrower than the measured one, by 0.55 eV on average.", "The remaining notes are on the crystal's structure and ground state.", "The gap of an oxide of Zn, Cd, In or tetravalent Sn in r²SCAN+rVV10 is often half the real one."], "caution": "The crystal's structure or ground state is in some doubt; see the notes after the results.", "structure": {"origin_choice": 2, "cell": {"a": 3.394, "b": 4.038, "c": 5.577}, "sites": [["In", "2a", 0.25, 0.25, 0.1849], ["O", "2b", 0.25, 0.75, 0.0751], ["F", "2b", 0.25, 0.75, 0.5799]], "relaxed_in": "r²SCAN+rVV10", "starting_structure": "a guess, made by putting other elements into a known structure and scaling its cell"}, "values": {"refractive_index_at_long_wavelengths": 1.79, "electronic_permittivity": 3.22, "refractive_index_at_589_nm": 1.83, "refractive_index_at_589_nm_by_polarisation": {"along a": 1.84, "along b": 1.87, "along c": 1.78}, "birefringence_at_long_wavelengths": 0.079, "birefringence_at_589_nm": 0.089, "abbe_number": 30, "onset_of_direct_absorption_at_1_per_μm_eV": 3.44, "onset_above_band_gap_eV": 0.31, "onset_of_direct_absorption_at_10_per_μm_eV": 4.75, "direct_absorption_at_589_nm_per_μm": 0, "efficiency_of_an_ideal_solar_cell_0.5_μm_thick_by_direct_absorption_percent": 1.3}, "ground_state": {"method": "r²SCAN+rVV10", "program": "dft", "energy_above_hull_meV_per_atom": 70, "magnetic_order": "none"}, "notes_on_the_results": {"notes": ["Every transition is moved up by 1.07 eV, which makes the least direct gap 3.34 eV, as in HSE06. The band gap in HSE06 is 3.13 eV, and without phonons nothing is absorbed between the two.", "The transition across r²SCAN+rVV10's least direct gap, at Γ, is allowed: its Kane energy 2|p|²/m is 1.14 eV, as a mean over polarisations (3.4 along a, 0.00 along b and 0.00 along c).", "Some polarisation reaches 1 per μm at 3.36 eV, and at 4.23 eV all of them do, a spread of 0.88 eV. By axis, it is first reached at 3.36 eV along a, 4.04 eV along b and 4.23 eV along c.", "Sunlight (AM1.5G) offers 1.2 mA/cm² above the band gap of 3.13 eV, of which a film 500 nm thick on a mirror, with no reflection at its front, absorbs 0.5 by direct transitions. With only the radiative loss of a perfect absorber with that gap, a film's efficiency would be 1.3%.", "The remaining notes are on the crystal's structure and ground state.", "The crystal's relaxation moved far from the starting structure.", "The crystal lies 70 meV per atom above another structure of this formula, one from the Materials Project in space group Fddd."]}, "run_times": {"this_property": ["HSE06 single point with band energies (6 atoms, 120 k-points, bands at 3 k-points): 8 s on 16 vCPUs (AMD EPYC).", "r²SCAN+rVV10 single point with independent-particle optics (6 atoms, 224 k-points, 112-point k-mesh for the optics, 44 bands, k·p interpolation between the k-points): 30 s on 4 vCPUs (Intel Xeon).", "r²SCAN+rVV10 single point with independent-particle optics (6 atoms, 224 k-points, 1 k-point for the optics, 10 empty bands): 16 s on 4 vCPUs (Intel Xeon).", "Together these used 5.2 vCPU-minutes."]}}